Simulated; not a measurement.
{"material": "Ni(111) on TaSi₂(0001) (C40 structure)", "family": "metal films on ceramics with which they would react", "design": {"metal": "Ni(111)", "substrate": "TaSi2(0001)"}, "interface": "Ni(111) on TaSi₂(0001) (C40 structure)", "metal_structure": "fcc", "model": "A clean film on a clean face, at 0 K. It is strained to a common cell with at least six of its atoms to a layer, and never to a smaller one or a multiple of that, even where the two lattices match, so it usually meets the face at many different sites. The work of adhesion is the work to part them, or twice the metal's surface energy if that is less. The contact angle follows from it by the Young–Dupré equation.", "method": "r²SCAN+rVV10 with PAW at 450 eV, in the DFT code. The learned potential PET-MAD searched for the face's reconstruction and the film's placing, and DFT relaxed the lowest that it found, with the ceramic's lower half held and the film's outer layers rigid. There is no dipole correction. Each material's crystal and surface energy, and an insulator's band edges, were calculated once beforehand, and aren't among this design's timed runs.", "check_against_measurements": {"summary": "This method failed its check. On 45 pairs that would react, changes in the work of adhesion were 1.3 J/m² from those of liquid drops, mostly read at second hand, where 0.45 was allowed and predicting none gives 0.94. Under half of the large changes had the right sign. The drops' works were divided by 0.78, for temperature. A real drop lies on the products of its reaction, while this film lies on the unreacted crystal. The angle was not scored, and the height and any barrier are unchecked.", "properties": {}}, "warnings": ["The pair was screened for reactions by a potential with no spin, which can miss this metal's."], "work_of_adhesion_J_per_m2": 4.88, "work_to_part_J_per_m2": 4.88, "work_to_part_before_sides_relax_J_per_m2": 5.36, "work_to_part_by_PET_MAD_J_per_m2": 4.57, "given_back_as_sides_relax_J_per_m2": {"film": 0.35, "ceramic": 0.13}, "contact_angle_degrees": 13, "metal_surface_energy_J_per_m2": 2.47, "ceramic_surface_energy_mean_of_both_faces_J_per_m2": 2.76, "first_layer_above_highest_ceramic_atom_angstrom": 1.93, "first_layer_to_nearest_ceramic_atom": {"Ni–Ta": {"least_angstrom": 2.34, "mean_angstrom": 2.75, "film_atoms": 22, "film_atoms_near_the_least": 8, "near_means_within_angstrom": 0.35}, "Ni–Si": {"least_angstrom": 2.18, "mean_angstrom": 2.49, "film_atoms": 22, "film_atoms_near_the_least": 17, "near_means_within_angstrom": 0.35}}, "in_the_top_angstrom_of_a_cell_of_the_bare_face": "2 Si and 1 Ta", "area_angstrom2": 118.1, "film_principal_strains": [0.0679, -0.0342], "angle_as_laid_between_film_shortest_in_plane_bond_and_face_shortest_repeat_degrees": 0.0, "k_mesh": [5, 1, 1], "crystals": ["TaSi₂ is indexed in P6422, with a = 4.767 Å, c = 6.556 Å, as DFT relaxed it. It started from the Crystallography Open Database's entry 1532207, which PET-MAD relaxed first."], "structure_relaxed_by_PET_MAD": {"cell_angstrom": [[4.767, 0.0, 0.0], [0.0, 24.768, 0.0], [0.0, 0.0, 29.998]], "elements": ["Ta", "Ta", "Ta", "Ta", "Ta", "Ta", "Si", "Si", "Si", "Si", "Si", "Si", "Si", "Si", "Si", "Si", "Si", "Si", "Ta", "Ta", "Ta", "Ta", "Ta", "Ta", "Si", "Si", "Si", "Si", "Si", "Si", "Si", "Si", "Si", "Si", "Si", "Si", "Ta", "Ta", "Ta", "Ta", "Ta", "Ta", "Si", "Si", "Si", "Si", "Si", "Si", "Si", "Si", "Si", "Si", "Si", "Si", "Ta", "Ta", "Ta", "Ta", "Ta", "Ta", "Si", "Si", "Si", "Si", "Si", "Si", "Si", "Si", "Si", "Si", "Si", "Si", "Ta", "Ta", "Ta", "Ta", "Ta", "Ta", "Si", "Si", "Si", "Si", "Si", "Si", "Si", "Si", "Si", "Si", "Si", "Si", "Ta", "Ta", "Ta", "Ta", "Ta", "Ta", "Si", "Si", "Si", "Si", "Si", "Si", "Si", "Si", "Si", "Si", "Si", "Si", "Ni", "Ni", "Ni", "Ni", "Ni", "Ni", "Ni", "Ni", "Ni", "Ni", "Ni", "Ni", "Ni", "Ni", "Ni", "Ni", "Ni", "Ni", "Ni", "Ni", "Ni", "Ni", "Ni", "Ni", "Ni", "Ni", "Ni", "Ni", "Ni", "Ni", "Ni", "Ni", "Ni", "Ni", "Ni", "Ni", "Ni", "Ni", "Ni", "Ni", "Ni", "Ni", "Ni", "Ni", "Ni", "Ni", "Ni", "Ni", "Ni", "Ni", "Ni", "Ni", "Ni", "Ni", "Ni", "Ni", "Ni", "Ni", "Ni", "Ni", "Ni", "Ni", "Ni", "Ni", "Ni", "Ni", "Ni", "Ni", "Ni", "Ni", "Ni", "Ni", "Ni", "Ni", "Ni", "Ni", "Ni", "Ni", "Ni", "Ni", "Ni", "Ni", "Ni", "Ni", "Ni", "Ni", "Ni", "Ni"], "positions_angstrom": [[2.385, 0.001, 5.676], [0.001, 4.129, 5.676], [2.385, 8.257, 5.676], [0.001, 12.385, 5.676], [2.385, 16.513, 5.676], [0.001, 20.641, 5.676], [0.022, 1.412, 5.501], [2.405, 5.54, 5.501], [0.022, 9.668, 5.501], [2.405, 13.796, 5.501], [0.022, 17.924, 5.501], [2.405, 22.052, 5.501], [2.365, 2.716, 5.5], [4.748, 6.844, 5.5], [2.365, 10.972, 5.5], [4.748, 15.1, 5.5], [2.365, 19.228, 5.5], [4.748, 23.356, 5.5], [3.576, 2.064, 7.782], [1.192, 6.192, 7.782], [3.576, 10.32, 7.782], [1.192, 14.448, 7.782], [3.576, 18.576, 7.782], [1.192, 22.704, 7.782], [1.261, 3.483, 7.76], [3.644, 7.611, 7.76], [1.261, 11.739, 7.76], [3.644, 15.867, 7.76], [1.261, 19.995, 7.76], [3.644, 24.123, 7.76], [1.124, 0.645, 7.76], [3.507, 4.773, 7.76], [1.124, 8.901, 7.76], [3.507, 13.029, 7.76], [1.124, 17.157, 7.76], [3.507, 21.285, 7.76], [1.192, 2.064, 9.962], [3.575, 6.192, 9.962], [1.192, 10.32, 9.962], [3.575, 14.448, 9.962], [1.192, 18.576, 9.962], [3.575, 22.704, 9.962], [3.632, 0.655, 9.962], [1.249, 4.783, 9.962], [3.632, 8.911, 9.962], [1.249, 13.039, 9.962], [3.632, 17.167, 9.962], [1.249, 21.295, 9.962], [3.518, 3.473, 9.962], [1.134, 7.601, 9.962], [3.518, 11.729, 9.962], [1.134, 15.857, 9.962], [3.518, 19.985, 9.962], [1.134, 24.113, 9.962], [2.378, -0.005, 12.149], [-0.005, 4.124, 12.162], [2.382, 8.255, 12.166], [0.001, 12.385, 12.158], [2.383, 16.513, 12.144], [-0.002, 20.637, 12.138], [-0.006, 1.312, 12.146], [2.38, 5.439, 12.156], [0.001, 9.567, 12.156], [2.386, 13.696, 12.148], [-0.0, 17.829, 12.143], [2.384, 21.953, 12.142], [2.38, 2.813, 12.154], [0.0, 6.941, 12.159], [2.386, 11.069, 12.154], [0.004, 15.197, 12.141], [2.384, 19.322, 12.141], [-0.003, 23.449, 12.146], [3.566, 2.045, 14.343], [1.189, 6.186, 14.353], [3.581, 10.331, 14.349], [1.195, 14.463, 14.333], [3.573, 18.582, 14.331], [1.191, 22.696, 14.328], [1.238, 3.47, 14.348], [3.631, 7.609, 14.361], [1.257, 11.747, 14.35], [3.636, 15.865, 14.317], [1.242, 19.991, 14.307], [3.618, 24.107, 14.323], [1.123, 0.648, 14.333], [3.513, 4.773, 14.36], [1.141, 8.916, 14.361], [3.529, 13.05, 14.34], [1.143, 17.169, 14.315], [3.52, 21.278, 14.319], [1.165, 2.057, 16.503], [3.566, 6.19, 16.538], [1.212, 10.337, 16.53], [3.583, 14.461, 16.488], [1.164, 18.584, 16.443], [3.591, 22.685, 16.455], [3.503, 0.569, 16.574], [1.157, 4.768, 16.567], [3.594, 8.959, 16.555], [1.237, 13.115, 16.532], [3.603, 17.163, 16.486], [1.238, 21.229, 16.538], [3.538, 3.404, 16.535], [1.205, 7.584, 16.55], [3.633, 11.776, 16.556], [1.225, 15.942, 16.558], [3.518, 20.012, 16.583], [1.15, 24.099, 16.504], [-0.045, 3.895, 18.365], [2.318, 3.925, 18.378], [1.18, 6.128, 18.426], [0.033, 8.293, 18.374], [3.572, 6.061, 18.866], [2.414, 8.289, 18.358], [1.314, 10.498, 18.858], [0.096, 12.691, 18.387], [3.689, 10.48, 18.424], [2.501, 12.667, 18.379], [1.484, 14.886, 18.48], [0.172, 17.123, 18.383], [3.866, 14.988, 18.775], [2.532, 17.177, 18.428], [2.022, 19.659, 18.51], [0.684, 21.957, 18.524], [4.425, 19.536, 18.559], [3.076, 21.778, 18.634], [2.234, 24.134, 18.44], [1.04, 1.574, 18.803], [4.588, 24.261, 18.388], [3.408, 1.745, 18.453], [-0.244, 2.427, 20.548], [2.161, 2.473, 20.56], [1.023, 4.685, 20.466], [-0.028, 6.95, 20.576], [3.408, 4.575, 20.573], [2.311, 6.918, 20.563], [1.198, 9.058, 20.577], [0.097, 11.402, 20.565], [3.579, 9.144, 20.47], [2.53, 11.419, 20.564], [1.363, 13.608, 20.492], [0.344, 15.914, 20.545], [3.747, 13.568, 20.549], [2.679, 15.906, 20.555], [1.54, 18.169, 20.446], [0.637, 20.465, 20.523], [3.928, 18.102, 20.464], [3.026, 20.375, 20.584], [1.896, 22.678, 20.528], [0.831, 24.85, 20.566], [4.264, 22.722, 20.51], [3.217, 24.983, 20.478], [-0.421, 0.978, 22.497], [1.962, 0.978, 22.497], [0.879, 3.229, 22.497], [-0.204, 5.481, 22.497], [3.262, 3.229, 22.497], [2.179, 5.481, 22.497], [1.096, 7.732, 22.497], [0.012, 9.984, 22.497], [3.479, 7.732, 22.497], [2.396, 9.984, 22.497], [1.312, 12.236, 22.497], [0.229, 14.487, 22.497], [3.696, 12.236, 22.497], [2.612, 14.487, 22.497], [1.529, 16.739, 22.497], [0.446, 18.991, 22.497], [3.912, 16.739, 22.497], [2.829, 18.991, 22.497], [1.746, 21.242, 22.497], [0.662, 23.494, 22.497], [4.129, 21.242, 22.497], [3.046, 23.494, 22.497], [-0.276, 3.98, 24.498], [2.107, 3.98, 24.498], [1.024, 6.231, 24.498], [-0.06, 8.483, 24.498], [3.407, 6.231, 24.498], [2.324, 8.483, 24.498], [1.24, 10.735, 24.498], [0.157, 12.986, 24.498], [3.624, 10.735, 24.498], [2.54, 12.986, 24.498], [1.457, 15.238, 24.498], [0.374, 17.49, 24.498], [3.84, 15.238, 24.498], [2.757, 17.49, 24.498], [1.674, 19.741, 24.498], [0.59, 21.993, 24.498], [4.057, 19.741, 24.498], [2.974, 21.993, 24.498], [1.89, 24.244, 24.498], [0.807, 1.728, 24.498], [4.274, 24.244, 24.498], [3.19, 1.728, 24.498]]}, "structure_relaxed_by_DFT": {"cell_angstrom": [[4.767, 0.0, 0.0], [0.0, 24.768, 0.0], [0.0, 0.0, 29.998]], "elements": ["Ta", "Ta", "Ta", "Ta", "Ta", "Ta", "Si", "Si", "Si", "Si", "Si", "Si", "Si", "Si", "Si", "Si", "Si", "Si", "Ta", "Ta", "Ta", "Ta", "Ta", "Ta", "Si", "Si", "Si", "Si", "Si", "Si", "Si", "Si", "Si", "Si", "Si", "Si", "Ta", "Ta", "Ta", "Ta", "Ta", "Ta", "Si", "Si", "Si", "Si", "Si", "Si", "Si", "Si", "Si", "Si", "Si", "Si", "Ta", "Ta", "Ta", "Ta", "Ta", "Ta", "Si", "Si", "Si", "Si", "Si", "Si", "Si", "Si", "Si", "Si", "Si", "Si", "Ta", "Ta", "Ta", "Ta", "Ta", "Ta", "Si", "Si", "Si", "Si", "Si", "Si", "Si", "Si", "Si", "Si", "Si", "Si", "Ta", "Ta", "Ta", "Ta", "Ta", "Ta", "Si", "Si", "Si", "Si", "Si", "Si", "Si", "Si", "Si", "Si", "Si", "Si", "Ni", "Ni", "Ni", "Ni", "Ni", "Ni", "Ni", "Ni", "Ni", "Ni", "Ni", "Ni", "Ni", "Ni", "Ni", "Ni", "Ni", "Ni", "Ni", "Ni", "Ni", "Ni", "Ni", "Ni", "Ni", "Ni", "Ni", "Ni", "Ni", "Ni", "Ni", "Ni", "Ni", "Ni", "Ni", "Ni", "Ni", "Ni", "Ni", "Ni", "Ni", "Ni", "Ni", "Ni", "Ni", "Ni", "Ni", "Ni", "Ni", "Ni", "Ni", "Ni", "Ni", "Ni", "Ni", "Ni", "Ni", "Ni", "Ni", "Ni", "Ni", "Ni", "Ni", "Ni", "Ni", "Ni", "Ni", "Ni", "Ni", "Ni", "Ni", "Ni", "Ni", "Ni", "Ni", "Ni", "Ni", "Ni", "Ni", "Ni", "Ni", "Ni", "Ni", "Ni", "Ni", "Ni", "Ni", "Ni"], "positions_angstrom": [[2.385, 0.001, 5.676], [0.001, 4.129, 5.676], [2.385, 8.257, 5.676], [0.001, 12.385, 5.676], [2.385, 16.513, 5.676], [0.001, 20.641, 5.676], [0.022, 1.412, 5.501], [2.405, 5.54, 5.501], [0.022, 9.668, 5.501], [2.405, 13.796, 5.501], [0.022, 17.924, 5.501], [2.405, 22.052, 5.501], [2.365, 2.716, 5.5], [4.748, 6.844, 5.5], [2.365, 10.972, 5.5], [4.748, 15.1, 5.5], [2.365, 19.228, 5.5], [4.748, 23.356, 5.5], [3.576, 2.064, 7.782], [1.192, 6.192, 7.782], [3.576, 10.32, 7.782], [1.192, 14.448, 7.782], [3.576, 18.576, 7.782], [1.192, 22.704, 7.782], [1.261, 3.483, 7.76], [3.644, 7.611, 7.76], [1.261, 11.739, 7.76], [3.644, 15.867, 7.76], [1.261, 19.995, 7.76], [3.644, 24.123, 7.76], [1.124, 0.645, 7.76], [3.507, 4.773, 7.76], [1.124, 8.901, 7.76], [3.507, 13.029, 7.76], [1.124, 17.157, 7.76], [3.507, 21.285, 7.76], [1.192, 2.064, 9.962], [3.575, 6.192, 9.962], [1.192, 10.32, 9.962], [3.575, 14.448, 9.962], [1.192, 18.576, 9.962], [3.575, 22.704, 9.962], [3.632, 0.655, 9.962], [1.249, 4.783, 9.962], [3.632, 8.911, 9.962], [1.249, 13.039, 9.962], [3.632, 17.167, 9.962], [1.249, 21.295, 9.962], [3.518, 3.473, 9.962], [1.134, 7.601, 9.962], [3.518, 11.729, 9.962], [1.134, 15.857, 9.962], [3.518, 19.985, 9.962], [1.134, 24.113, 9.962], [2.372, 0.004, 12.154], [-0.007, 4.129, 12.163], [2.384, 8.26, 12.164], [0.007, 12.39, 12.16], [2.388, 16.516, 12.151], [-0.004, 20.645, 12.145], [-0.006, 1.319, 12.16], [2.383, 5.446, 12.168], [0.006, 9.574, 12.168], [2.393, 13.7, 12.161], [0.007, 17.828, 12.149], [2.387, 21.959, 12.151], [2.371, 2.819, 12.166], [-0.007, 6.946, 12.169], [2.382, 11.075, 12.166], [0.001, 15.202, 12.153], [2.373, 19.333, 12.145], [-0.014, 23.461, 12.153], [3.556, 2.046, 14.375], [1.185, 6.19, 14.382], [3.585, 10.34, 14.379], [1.206, 14.479, 14.365], [3.573, 18.593, 14.339], [1.183, 22.697, 14.348], [1.245, 3.473, 14.36], [3.643, 7.614, 14.37], [1.271, 11.757, 14.37], [3.652, 15.876, 14.343], [1.253, 19.991, 14.327], [3.625, 24.108, 14.335], [1.105, 0.649, 14.352], [3.497, 4.774, 14.371], [1.131, 8.919, 14.364], [3.524, 13.057, 14.35], [1.132, 17.186, 14.331], [3.503, 21.288, 14.336], [1.157, 2.069, 16.522], [3.567, 6.204, 16.542], [1.213, 10.335, 16.538], [3.592, 14.466, 16.509], [1.169, 18.592, 16.481], [3.581, 22.7, 16.475], [3.482, 0.568, 16.624], [1.15, 4.767, 16.606], [3.593, 8.965, 16.59], [1.242, 13.134, 16.572], [3.622, 17.197, 16.512], [1.245, 21.237, 16.584], [3.537, 3.407, 16.569], [1.212, 7.591, 16.579], [3.643, 11.784, 16.593], [1.241, 15.957, 16.608], [3.503, 20.009, 16.614], [1.139, 24.083, 16.539], [-0.05, 3.876, 18.423], [2.312, 3.9, 18.438], [1.186, 6.125, 18.471], [0.041, 8.289, 18.427], [3.579, 6.046, 18.88], [2.419, 8.282, 18.411], [1.335, 10.501, 18.873], [0.106, 12.683, 18.433], [3.703, 10.484, 18.479], [2.516, 12.676, 18.431], [1.448, 14.868, 18.524], [0.165, 17.126, 18.434], [3.848, 14.975, 18.802], [2.525, 17.125, 18.433], [2.033, 19.605, 18.592], [0.669, 21.937, 18.568], [4.43, 19.556, 18.588], [3.049, 21.747, 18.652], [2.219, 24.119, 18.487], [1.05, 1.553, 18.83], [4.574, 24.238, 18.444], [3.421, 1.739, 18.505], [-0.24, 2.434, 20.593], [2.148, 2.486, 20.603], [1.013, 4.702, 20.532], [-0.038, 6.962, 20.615], [3.395, 4.585, 20.624], [2.319, 6.924, 20.603], [1.194, 9.07, 20.619], [0.12, 11.406, 20.608], [3.577, 9.156, 20.537], [2.538, 11.429, 20.611], [1.382, 13.614, 20.558], [0.34, 15.916, 20.594], [3.767, 13.578, 20.601], [2.688, 15.908, 20.596], [1.538, 18.15, 20.494], [0.649, 20.465, 20.574], [3.922, 18.107, 20.499], [3.036, 20.393, 20.644], [1.887, 22.683, 20.568], [0.809, 24.856, 20.627], [4.245, 22.728, 20.543], [3.201, 24.996, 20.536], [-0.41, 0.974, 22.552], [1.974, 0.974, 22.552], [0.89, 3.226, 22.552], [-0.193, 5.478, 22.552], [3.274, 3.226, 22.552], [2.19, 5.478, 22.552], [1.107, 7.729, 22.552], [0.024, 9.981, 22.552], [3.49, 7.729, 22.552], [2.407, 9.981, 22.552], [1.324, 12.232, 22.552], [0.24, 14.484, 22.552], [3.707, 12.232, 22.552], [2.624, 14.484, 22.552], [1.54, 16.736, 22.552], [0.457, 18.987, 22.552], [3.924, 16.736, 22.552], [2.84, 18.987, 22.552], [1.757, 21.239, 22.552], [0.674, 23.491, 22.552], [4.14, 21.239, 22.552], [3.057, 23.491, 22.552], [-0.265, 3.976, 24.553], [2.118, 3.976, 24.553], [1.035, 6.228, 24.553], [-0.049, 8.48, 24.553], [3.418, 6.228, 24.553], [2.335, 8.48, 24.553], [1.251, 10.731, 24.553], [0.168, 12.983, 24.553], [3.635, 10.731, 24.553], [2.551, 12.983, 24.553], [1.468, 15.235, 24.553], [0.385, 17.486, 24.553], [3.851, 15.235, 24.553], [2.768, 17.486, 24.553], [1.685, 19.738, 24.553], [0.601, 21.99, 24.553], [4.068, 19.738, 24.553], [2.985, 21.99, 24.553], [1.901, 24.241, 24.553], [0.818, 1.725, 24.553], [4.285, 24.241, 24.553], [3.201, 1.725, 24.553]]}, "notes_on_the_results": {"warnings": ["By PET-MAD's energies of known phases, these two would react, by 0.47 eV an atom. This is their contact before any new phase has grown."]}, "run_times": ["search of a film's placings with PET-MAD (196 atoms): 138 s on 16 vCPUs (Intel Xeon).", "r²SCAN+rVV10 relaxation of a slab (196 atoms): 741 s on 60 vCPUs (AMD EPYC).", "r²SCAN+rVV10 relaxation of a slab, 4 runs (88 to 108 atoms): 69 to 2,529 s each on 16 vCPUs (AMD EPYC, Intel Xeon)."]}